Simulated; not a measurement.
{"formula": "Rb4AgBr5", "space_group": "I4", "property": "effective masses", "method": {"name": "r²SCAN+rVV10 without spin–orbit coupling or phonons, as the bare bands' conductivity masses, averaged over each edge's carriers at 300 K", "program": "The DFT code and BoltzTraP2 26.3.1", "known_error": "We have no test on bands as narrow as its holes', whose masses depend strongly on the functional, and whose real carriers often hop as small polarons, while in our tests the electrons' masses of 12 semiconductors were 8% off HSE06's."}, "notes": ["A carrier's mass is the harmonic mean over directions.", "The distance to the next band is the least at one k-point, among the states within 0.1 eV of the edge.", "Values are capped at 50 mₑ. A heavier mass is only rough, and the interpolation's noise can make it far too light.", "Coordinates of k are in the reciprocal axes of the conventional cell.", "The remaining notes are on the crystal's structure and ground state.", "r²SCAN+rVV10 puts Cu's and Ag's filled d levels too high, so such a compound's gap is typically 1 to 2 eV too narrow, and can close."], "values": {"electron_mass_mₑ": 0.41, "electron_masses_by_direction_mₑ": {"in the ab plane": 0.41, "along c": 0.42}, "electron_density_of_states_mass_mₑ": 0.4, "effective_density_of_conduction_states_at_300_K_per_cm3": 6.4e+18, "conduction_bottom_at": "Γ", "distance_to_the_next_conduction_band_eV": 2.18, "hole_mass_mₑ": 12, "hole_masses_by_direction_mₑ": {"in the ab plane": "over 50", "along c": 4.5}, "hole_density_of_states_mass_mₑ": 19, "effective_density_of_valence_states_at_300_K_per_cm3": 2.1e+21, "valence_top_at": "zone-boundary point k = (0.5, 0.5, 0.5)", "distance_to_the_next_valence_band_eV": 0.0}, "structure": {"cell": {"a": 10.385, "c": 6.763}, "sites": [["Rb", "8c", 0.0904, 0.3004, 0], ["Ag", "2a", 0, 0, 0.4443], ["Br", "2a", 0, 0, 0.0336], ["Br", "8c", 0.0901, 0.2671, 0.5015]], "relaxed_in": "r²SCAN+rVV10", "starting_structure": "a calculated one from the Alexandria database"}, "ground_state": {"method": "r²SCAN+rVV10", "program": "dft", "energy_above_hull_meV_per_atom": 54, "magnetic_order": "none"}, "notes_on_the_results": {"notes": ["The valence band comes within 0.02 eV of its top at Γ too.", "Holes, whose edge lies at the zone-boundary point k = (0.5, 0.5, 0.5): 72 mₑ in the ab plane and 4.55 along c, with a harmonic mean of 12.1. Their band comes within 0.02 eV of that edge at Γ, where the gap counts as direct. Their density-of-states mass, with all bands and valleys, is 19.4 mₑ. At the edge's own wavevector, the next band lies 0.04 eV lower. Among the states within 0.1 eV of the edge, that vertical distance falls to zero."]}, "run_times": {"this_property": ["r²SCAN+rVV10 single point with band energies, 3 runs (10 atoms, 32 k-points): from 14 s (bands at 28 k-points) to 23 s (bands at 24 k-points) on 4 vCPUs (Intel Xeon), summing to 51 s.", "r²SCAN+rVV10 single point with band energies, 4 runs (10 atoms, 32 k-points): from 8 s (bands at 173 k-points) to 16 s (bands at 320 k-points) on 16 vCPUs (AMD EPYC), summing to 43 s.", "BoltzTraP2, band interpolation and Boltzmann transport (10 atoms, 3 bands, 459 irreducible k-points): 15 s on 4 vCPUs (AMD EPYC).", "Together these used 16 vCPU-minutes."]}}